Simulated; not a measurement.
{"formula": "Fe4Pd5Ag", "space_group": "P4/mmm", "property": "optical response and colour of a metal", "method": {"name": "r²SCAN", "program": "dft", "known_error": "In our tests on 21 metals, its reflectance near 633 nm missed the measured one by 4 percentage points in the median, but by 19 to 28 in copper, TiN and AuAl₂, and in an earlier test by 38 in VN."}, "notes": ["The spectrum is that of independent particles, without local fields or spin–orbit coupling. The free electrons' damping isn't calculated, but taken as 0.1 eV. The transitions between bands are smeared by 0.1 eV, and their lifetimes, which would smooth peaks and dips, are left out.", "A reflectance is a flat surface's at normal incidence, and the colour is that of its mirror reflection in daylight. They and ε are means over polarisations. The film is free-standing and has that mean ε, and the sunlight is AM1.5G. The sphere is far smaller than the wavelength, and a value for a range is a mean over photon energy.", "These are the figures of the magnetic order that is given, and can change much with that order. The plasma energy and colour can be far off if the moments are false.", "The lowest plasmon is taken as the first energy at which ε₁ rises through zero with an ε₂ under 2, or under 5 if that zero is sharp.", "The remaining notes are on the crystal's structure and ground state.", "r²SCAN puts the magnetic metals Cr, Fe and Co too low in energy beside many of their compounds, so one that has been made can seem unstable, most of all where that element is among its competing phases.", "r²SCAN can give a metal moments that are too large, or that the real one lacks, and can choose the wrong order."], "caution": "The crystal's structure or ground state is in some doubt; see the notes after the results.", "values": {"unscreened_plasma_energy_of_free_electrons_eV": 6.32, "least_unscreened_plasma_energy_over_polarisations_eV": 5.8, "polarisation_of_plasmon_and_onset": "across c", "lowest_plasmon_eV": null, "interband_onset_eV": null, "reflectance_percent": {"450 nm": 56, "550 nm": 59, "633 nm": 61, "650 nm": 61}, "permittivity_at_633_nm": {"ε1": -6.6, "ε2": 21}, "interband_ε2": {"0.5 eV": 42, "0.75 eV": 26, "1 eV": 23, "1.25 eV": 24, "1.5 eV": 23, "2 eV": 20, "3 eV": 13, "5 eV": 5.5}, "plasmonic_quality_−ε1/ε2_at_633_nm": 0.32, "colour_CIELAB": {"L*": 81, "a*": 1, "b*": 3, "C*": 3}, "sunlight_absorbed_by_an_opaque_piece_percent": 34, "daylight_through_a_10_nm_film_percent": 23, "width_of_hyperbolic_range_eV": 0.0, "absorption_of_a_small_sphere_in_water_um2_per_um3": {"400 to 700 nm": 16, "700 to 1350 nm": 5.1}, "mean_interband_ε2_from_800_to_2500_nm": 26}, "structure": {"cell": {"a": 2.742, "c": 18.876}, "sites": [["Fe", "2g", 0, 0, 0.0976], ["Fe", "2g", 0, 0, 0.293], ["Pd", "1c", 0.5, 0.5, 0], ["Pd", "2h", 0.5, 0.5, 0.1952], ["Pd", "2h", 0.5, 0.5, 0.3872], ["Ag", "1b", 0, 0, 0.5]], "relaxed_in": "r²SCAN", "starting_structure": "a calculated one from the Alexandria database"}, "ground_state": {"method": "r²SCAN", "program": "dft", "energy_above_hull_meV_per_atom": 14, "magnetic_order": "ferromagnetic", "kind_of_order_is_decided_in_this_method": false}, "notes_on_the_results": {"notes": ["The free electrons' plasma energy is 6.32 eV (6.6 across c and 5.8 along c). The plasmon is given for light polarised across c, where the crystal conducts best. That polarisation's ε₁ first rises through zero at 8.77 eV, but with an ε₂ of 2.1 that is too damped to count as a plasmon. With such a loss a zero counts only if its width is under a fifth of its energy, and this one's width is 7.35 eV. That polarisation has no plasmon up to 24 eV.", "For light polarised across c, the ε₂ of the transitions between bands is already over 1 at 0.3 eV, the lowest energy that is looked at, so no onset is given.", "At 633 nm, depending on the polarisation, it reflects 62% across c and 58% along c, a contrast of 5 points by the unrounded values.", "The absorption of a small sphere of it in water has no strong, clear peak between 0.5 and 5 eV, but rises to 94 μm² per μm³ by 5 eV. The sphere's plasmon needs ε₁ near −3.5 and a small ε₂.", "The remaining notes are on the crystal's structure and ground state.", "The magnetic order is undecided, since the lowest states are too close to rank with confidence."]}, "run_times": {"this_property": ["r²SCAN single point with independent-particle optics (10 atoms, 676 k-points, 338-point k-mesh for the optics, 188 bands, k·p interpolation between the k-points, spin-polarised): 1.9 min on 16 vCPUs (AMD EPYC)."]}}